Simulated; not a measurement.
{"molecule": "WF6", "what": "How tungsten hexafluoride ionises, takes up an electron and breaks into ions, in the gas", "formula": "F6W", "about": "Each species is calculated as one molecule in vacuum, in its lowest form found. Molecules are chosen to fill series, and some have never been made.", "series": ["The ions of MF6, in the gas", "The ions of WF5X, in the gas", "The ions of WX6, in the gas", "The ions of WH₆₋ₙFₙ, in the gas", "The ions of WFₙ, in the gas", "The ions of WF₆₋ₙClₙ, in the gas", "Ions by the loss of F from MF6, in the gas", "Ions by the loss of F from WF5X, in the gas", "Ions by the loss of X from WF5X, in the gas", "Ions by the loss of X from WX6, in the gas", "Ions by the loss of F from WH₆₋ₙFₙ, in the gas", "Ions by the loss of F from WFₙ, in the gas", "Ions by the loss of F from WF₆₋ₙClₙ, in the gas"], "method": {"program": "PySCF 2.15.1, with density fitting. Our own code converges most of its orbitals, by direct minimisation, moves the atoms, and does some of its sums in a faster order.", "structures": "Relaxed in ωB97X-D3(BJ) and def2-TZVP (def2-SVP on C and H past 12 atoms), with core potentials beyond Kr, and with diffuse s and p functions for an anion. Differences of its forces gave the harmonic vibrations. Hirshfeld's charges and spins rest on spherical, spin-restricted Hartree–Fock atoms in their ground configurations, with fractional fillings.", "search": "A neutral's shapes, conformers and spins were searched with the learned potential OrbMol-v2, and then with DFT. Each ion was relaxed in its likely spins, first in def2-SVP, from the neutral's structure, from forms that the potential proposed and, with up to 8 atoms, from stretched and bent ones. It's the lowest form that any start reached, even if its bonds changed. Other isomers weren't searched for, and may lie lower.", "energies": "Differences of single points on those structures, with all electrons and scalar relativity (X2C), in x2c-TZVPPall with diffuse s, p and d functions (on H, x2c-TZVPall with a diffuse s). Each electronic state is the lowest found in ωB97X-D3(BJ), and the other methods start from it. Open shells are unrestricted, and so is a singlet where that was found to lower it. The main method is ωB97M-V, whose VV10 term is added after convergence, and B2GP-PLYP is a double hybrid. Each species has the spin that is lowest in ωB97M-V, unless all three other functionals put another lower. PBE0, and r²SCAN more so, tend to spread a hole or an extra electron too widely, which makes such ions too stable. An anion counts only if it holds its electron, in ωB97M-V and at its own structure, since the energy of one that doesn't depends on the basis.", "CCSD(T)": "On BHandHLYP's determinant of the same state, in x2c-QZVPPall with diffuse s to f functions (on H, x2c-TZVPPall with diffuse s and p). The empty orbitals are cut to the natural ones with fillings over about 10⁻⁴, and MP2 adds the rest. The valence is correlated, with the outer core of groups 1 to 12 and the filled d shell of groups 13 and 14. It isn't extrapolated to a complete basis.", "shared_terms": "Every method's value includes the same spin–orbit shift, from two-component X2C with Boettger's screening, in a split-valence basis, with 30% exact and 70% non-collinear Slater exchange, whose spin part is scaled where a transition metal's spin would otherwise change. In tests that scaling itself lowered a state by up to 0.14 eV (2% of an ionisation energy), and which states had it isn't recorded. The shift can also miss much of a degenerate level's lowering, which matters most in small radicals of heavy metals. Adiabatic values and thresholds are for 0 K, with the same unscaled zero-point energies. Vertical ones have none. An affinity is positive where the anion lies below the neutral.", "neutrals_whose_search_was_refined_in_PBE0-D3(BJ)_in_dft": ["WF6", "WF5"]}, "checks_against_measurements": ["On 24 measured vertical ionisation energies of transition metals' compounds (d⁰ and d¹⁰ halides and oxides, metallocenes and two carbonyls), ωB97M-V is off by a mean of 0.22 eV (2.3%), which passes the limit of 5% that was set beforehand, as do its trends. It had no case like this one, so this counts as unchecked.", "On 23 measured adiabatic ionisation energies of transition metals' compounds (small oxides, carbonyls, Cp compounds and three monofluorides), ωB97M-V is off by a mean of 0.22 eV (2.9%), which passes the limit of 5% that was set beforehand, as do its trends. It had no case like this one, so this counts as unchecked.", "On 36 measured adiabatic electron affinities of transition metals' compounds (mostly oxides and carbonyls, with only two halides), ωB97M-V is off by a mean of 0.20 eV (9.8%), which passes the limit of 12% that was set beforehand, as do its trends. It had no case like this one, so this counts as unchecked.", "On 14 measured vertical detachment energies (two thirds of them of metal halides' closed-shell anions), ωB97M-V is off by a mean of 0.13 eV (2.7%), but that is too few to judge. It gave no value for 1 more. Its mean signed error is -2.0%, and its largest is 0.22 eV. Its differences between related molecules are 17% off, and 5 of the 5 that are clearly not zero have the right sign. The other methods' mean errors are PBE0-D3(BJ) 11.1% on 14, r²SCAN-D4 15.0% on 14, B2GP-PLYP-D3(BJ) 5.4% on 14, CCSD(T) 1.2% on 14.", "On 16 measured thresholds of dissociative ionisation (of halomethanes, three hydrides and three carbonyls), ωB97M-V is off by a mean of 0.25 eV (2.1%), which passes the limit of 3% that was set beforehand, as do its trends. It had no case like this one, so this counts as unchecked.", "Vertical affinities and the other thresholds have no check of their own."], "check_of_the_search": "120 of these molecules, of up to 25 atoms, were drawn at random and calculated again from other starts, with twice the search. Of 63 main-group ones, 59 kept their ionisation energies and adiabatic affinity within 0.05 eV (about 0.5% of an ionisation energy), and in 1 a value changed by over 0.2 eV or only one search found the ion. Of 57 with a transition metal, 54 kept their ionisation energies and adiabatic affinity within 0.05 eV (about 0.5% of an ionisation energy), and in none a value changed by over 0.2 eV or only one search found the ion.", "check_in_a_second_code": "Psi4 1.11 repeated ωB97M-V's single points for 56 small molecules drawn at random, from its own first guess and with no search for the electronic state. Of 99 adiabatic ionisation energies and affinities, 88 agree within 0.02 eV (about 0.2% of an ionisation energy, or 1% of an affinity), and 9 differ by over 0.1 eV. In 8 of those Psi4's total energies are the higher, as they would be if it stopped in a higher state. The median difference is 0.3 meV. ", "doubts": ["Some of these results are doubtful; see the notes after them."], "ionisation": {"vertical_ionisation_energy": {"eV": {"ωB97M-V": 15.59, "PBE0-D3(BJ)": 15.04, "r²SCAN-D4": 14.36, "B2GP-PLYP-D3(BJ)": 15.84, "CCSD(T)": 15.56}, "agreement": "They agree on its sign, and span 1.48 eV (9% of ωB97M-V's).", "of_which_eV": {"spin–orbit": 0.0}}, "adiabatic_ionisation_energy": {"eV": {"ωB97M-V": 13.79, "PBE0-D3(BJ)": 13.7, "r²SCAN-D4": 13.74, "B2GP-PLYP-D3(BJ)": 13.8, "CCSD(T)": 13.86}, "agreement": "They agree on its sign, and span 0.16 eV (1% of ωB97M-V's).", "of_which_eV": {"zero-point": -0.02, "spin–orbit": -0.03}}, "the_ion's_relaxation_from_the_neutral's_structure_in_ωB97M-V_eV": -1.74, "the_orbital_that_is_emptied_in_ωB97M-V": {"percent_on": {"F 2p": 100}, "rms_radius_Å": 1.9, "without_that_electron_it_is_a": "doublet"}}, "attachment": {"vertical_electron_affinity": {"eV": {"ωB97M-V": 2.67, "PBE0-D3(BJ)": 2.49, "r²SCAN-D4": 2.1, "B2GP-PLYP-D3(BJ)": 2.47, "CCSD(T)": 2.59}, "agreement": "They agree on its sign, and span 0.57 eV (21% of ωB97M-V's).", "of_which_eV": {"spin–orbit": 0.17}}, "adiabatic_electron_affinity": {"eV": {"ωB97M-V": 3.2, "PBE0-D3(BJ)": 2.97, "r²SCAN-D4": 2.67, "B2GP-PLYP-D3(BJ)": 3.02, "CCSD(T)": 3.16}, "agreement": "They agree on its sign, and span 0.53 eV (17% of ωB97M-V's).", "of_which_eV": {"zero-point": 0.1, "spin–orbit": 0.13}}, "anion's_vertical_detachment_energy": {"eV": {"ωB97M-V": 3.78, "PBE0-D3(BJ)": 3.56, "r²SCAN-D4": 3.13, "B2GP-PLYP-D3(BJ)": 3.51, "CCSD(T)": 3.65}, "agreement": "They agree on its sign, and span 0.65 eV (17% of ωB97M-V's).", "of_which_eV": {"spin–orbit": 0.16}}, "the_ion's_relaxation_from_the_neutral's_structure_in_ωB97M-V_eV": -0.48, "the_extra_electron's_orbital_in_the_relaxed_anion_in_ωB97M-V": {"percent_on": {"W 5d": 65, "F 2p": 28, "beyond the free atoms' filled and partly filled shells": 7}, "rms_radius_Å": 1.3, "without_that_electron_it_is_a": "singlet"}}, "breaking": {"a_threshold_is": "The least energy that an electron has to bring, for two parts at rest in their lowest forms. An ion can appear later than that, since no barrier or rate of breaking is calculated, and attachment happens only at the molecule's resonances, which aren't calculated either. A negative threshold means that the step gives out energy. To break a bond into neutrals or an ion pair, an electron usually has to excite the molecule first, which can take several eV more than the energy given. Only the breaks that are listed were calculated, and another, such as one within a ligand or the loss of H2 or HX, may need less.", "breaks": [{"parts": [{"species": "WF5", "name": "tungsten pentafluoride", "spins": {"WF5": "doublet", "WF5⁺": "singlet", "WF5⁻": "triplet"}, "in_ωB97M-V_eV": {"adiabatic ionisation energy": 9.18, "adiabatic electron affinity": 2.35}}, {"species": "F", "name": "fluorine atom", "spins": {"F": "doublet", "F⁺": "triplet", "F⁻": "singlet"}, "in_ωB97M-V_eV": {"adiabatic ionisation energy": 17.43, "adiabatic electron affinity": 3.34}}], "thresholds": [{"bond dissociation energy at 0 K": "WF6 → WF5 + F", "eV": {"ωB97M-V": 4.91, "PBE0-D3(BJ)": 4.95, "r²SCAN-D4": 5.41, "B2GP-PLYP-D3(BJ)": 5.06, "CCSD(T)": 5.01}, "agreement": "They agree on its sign, and span 0.50 eV (10% of ωB97M-V's).", "of_which_eV": {"zero-point": -0.11, "spin–orbit": -0.11}}, {"dissociative ionisation": "e⁻ + WF6 → WF5⁺ + F + 2 e⁻", "eV": {"ωB97M-V": 14.09, "PBE0-D3(BJ)": 13.96, "r²SCAN-D4": 14.12, "B2GP-PLYP-D3(BJ)": 14.06, "CCSD(T)": 14.12}, "agreement": "They agree on its sign, and span 0.16 eV (1% of ωB97M-V's).", "of_which_eV": {"zero-point": -0.05, "spin–orbit": -0.04}, "dissociation_energy_of_WF6⁺_into_these_in_ωB97M-V_eV": 0.31}, {"dissociative ionisation": "e⁻ + WF6 → WF5 + F⁺ + 2 e⁻", "eV": {"ωB97M-V": 22.34, "PBE0-D3(BJ)": 22.38, "r²SCAN-D4": 22.94, "B2GP-PLYP-D3(BJ)": 22.43, "CCSD(T)": 22.34}, "agreement": "They agree on its sign, and span 0.60 eV (3% of ωB97M-V's).", "of_which_eV": {"zero-point": -0.11, "spin–orbit": -0.11}, "dissociation_energy_of_WF6⁺_into_these_in_ωB97M-V_eV": 8.55}, {"dissociative attachment": "e⁻ + WF6 → WF5⁻ + F", "eV": {"ωB97M-V": 2.57, "PBE0-D3(BJ)": 2.71, "r²SCAN-D4": 3.29, "B2GP-PLYP-D3(BJ)": 2.79, "CCSD(T)": 2.62}, "agreement": "They agree on its sign, and span 0.72 eV (28% of ωB97M-V's).", "of_which_eV": {"zero-point": -0.14, "spin–orbit": -0.05}, "dissociation_energy_of_WF6⁻_into_these_in_ωB97M-V_eV": 5.77}, {"dissociative attachment": "e⁻ + WF6 → WF5 + F⁻", "eV": {"ωB97M-V": 1.58, "PBE0-D3(BJ)": 1.73, "r²SCAN-D4": 2.13, "B2GP-PLYP-D3(BJ)": 1.71, "CCSD(T)": 1.67}, "agreement": "They agree on its sign, and span 0.55 eV (35% of ωB97M-V's).", "of_which_eV": {"zero-point": -0.11, "spin–orbit": -0.11}, "dissociation_energy_of_WF6⁻_into_these_in_ωB97M-V_eV": 4.78}, {"ion pair": "e⁻ + WF6 → WF5⁺ + F⁻ + e⁻", "eV": {"ωB97M-V": 10.76, "PBE0-D3(BJ)": 10.74, "r²SCAN-D4": 10.83, "B2GP-PLYP-D3(BJ)": 10.7, "CCSD(T)": 10.78}, "agreement": "They agree on its sign, and span 0.13 eV (1% of ωB97M-V's).", "of_which_eV": {"zero-point": -0.05, "spin–orbit": -0.03}}]}], "notes": ["In ωB97M-V the lowest dissociative ionisation here is e⁻ + WF6 → WF5⁺ + F + 2 e⁻, at 14.09 eV. It's the lowest in the other methods too.", "In ωB97M-V the lowest dissociative attachment here is e⁻ + WF6 → WF5 + F⁻, at 1.58 eV. It's the lowest in the other methods too."]}, "structures": [{"species": "WF6", "spin": "singlet", "in_ωB97X-D3(BJ)": {"parts": [{"part": "W", "count": 1, "Hirshfeld_charge_e": 0.99}, {"part": "F", "count": 6, "distances_Å": {"W–F": 1.835}, "Hirshfeld_charge_e": -0.17}], "angles_degrees": {"F–W–F": [90, 180]}, "zero_point_energy_eV": 0.4, "harmonic_wavenumbers_cm⁻¹": "139 142 145 254 255 258 314 315 316 684 684 720 721 722 787", "atoms_Å": "W 0.000 0.000 0.000; F -1.248 -1.286 -0.392; F 1.216 -0.854 -1.078; F 1.249 1.286 0.391; F -1.215 0.854 1.078; F 0.572 -0.991 1.434; F -0.573 0.991 -1.434"}}, {"species": "WF6⁺", "spin": "doublet", "⟨S²⟩_in_ωB97M-V": 0.75, "starts_relaxed": {"by the learned potential": 16, "by DFT": 6}, "in_ωB97X-D3(BJ)": {"parts": [{"part": "W", "count": 1, "Hirshfeld_charge_e": 1.17, "Hirshfeld_spin": 0.01}, {"part": "F", "count": 4, "distances_Å": {"W–F": 1.799}, "Hirshfeld_charge_e": -0.08, "Hirshfeld_spin": 0.01}, {"part": "F", "count": 1, "distances_Å": {"W–F": 1.767}, "Hirshfeld_charge_e": -0.02, "Hirshfeld_spin": 0.0}, {"part": "F", "count": 1, "distances_Å": {"W–F": 2.469}, "Hirshfeld_charge_e": 0.19, "Hirshfeld_spin": 0.98}], "angles_degrees": {"F–W–F": [73, 80, 81, 87, 99, 100, 107, 147, 161, 180]}, "zero_point_energy_eV": 0.375, "harmonic_wavenumbers_cm⁻¹": "86 119 126 151 213 242 249 255 271 362 739 787 790 820 845", "atoms_Å": "W 0.000 0.000 0.000; F -1.369 -1.150 -0.194; F 1.323 -0.608 -1.001; F 0.594 1.508 0.779; F -1.850 0.842 1.401; F 0.382 -0.846 1.544; F -0.825 1.052 -1.208"}}, {"species": "WF6⁻", "spin": "doublet", "⟨S²⟩_in_ωB97M-V": 0.75, "starts_relaxed": {"by the learned potential": 16, "by DFT": 5}, "in_ωB97X-D3(BJ)": {"parts": [{"part": "W", "count": 1, "Hirshfeld_charge_e": 0.68, "Hirshfeld_spin": 0.78}, {"part": "F", "count": 4, "distances_Å": {"W–F": 1.898}, "Hirshfeld_charge_e": -0.27, "Hirshfeld_spin": 0.03}, {"part": "F", "count": 2, "distances_Å": {"W–F": 1.918}, "Hirshfeld_charge_e": -0.29, "Hirshfeld_spin": 0.05}], "angles_degrees": {"F–W–F": [87, 88, 89, 91, 92, 93, 180]}, "zero_point_energy_eV": 0.302, "harmonic_wavenumbers_cm⁻¹": "22 48 133 147 169 242 253 262 263 281 525 596 609 624 692", "atoms_Å": "W 0.000 0.000 0.000; F -1.276 -1.323 -0.473; F 1.277 -0.911 -1.104; F 1.276 1.323 0.474; F -1.277 0.912 1.103; F 0.634 -1.003 1.476; F -0.635 1.003 -1.476"}}], "notes_on_the_results": {"doubts": ["CCSD(T) is unsure, since its triples move it by 0.61 eV for the vertical ionisation energy (and over 0.6 eV for 1 threshold).", "In B2GP-PLYP-D3(BJ), WF6⁺ at the neutral's structure slid away from the electronic state that it started in."]}, "run_times": ["ωB97X-D3(BJ) relaxations of a neutral species, with its vibrations, and its single points in four functionals and with spin–orbit coupling, and its ions at that structure, its Hartree–Fock orbitals and its dipole in small fields, in PySCF, 2 runs (6 to 7 atoms): 899 to 1,383 s each on 8 vCPUs (AMD EPYC).", "CCSD(T) in a quadruple-zeta basis, in PySCF, 12 runs (6 to 7 atoms): 224 to 3,351 s each on 32 vCPUs (AMD EPYC).", "search over the ions' shapes, conformers and spins, with the learned potential OrbMol-v2, 2 runs (6 to 7 atoms): 30 to 31 s each on 4 vCPUs (AMD EPYC).", "ωB97X-D3(BJ) relaxations of a cation, with its vibrations, and its single points in four functionals and with spin–orbit coupling, in PySCF, 2 runs (6 to 7 atoms): 441 to 880 s each on 8 vCPUs (AMD EPYC).", "ωB97X-D3(BJ) relaxations of an anion, with its vibrations, and its single points in four functionals and with spin–orbit coupling, in PySCF, 2 runs (6 to 7 atoms): 1,202 to 1,505 s each on 8 vCPUs (AMD EPYC).", "ωB97X-D3(BJ) relaxations of a neutral species, with its vibrations, and its single points in four functionals and with spin–orbit coupling, and its ions at that structure, its Hartree–Fock orbitals and its dipole in small fields, in PySCF (1 atoms): 14 s on 4 vCPUs (AMD EPYC).", "CCSD(T) in a quadruple-zeta basis, in PySCF, 3 runs (1 atoms): 7 to 8 s each on 4 vCPUs (AMD EPYC).", "ωB97X-D3(BJ) relaxations of a cation, with its vibrations, and its single points in four functionals and with spin–orbit coupling, in PySCF (1 atoms): 10 s on 4 vCPUs (AMD EPYC).", "ωB97X-D3(BJ) relaxations of an anion, with its vibrations, and its single points in four functionals and with spin–orbit coupling, in PySCF (1 atoms): 13 s on 4 vCPUs (AMD EPYC)."]}